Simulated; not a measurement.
{"material": "amorphous C₅₅B₄₀H₅ at 2.449 g/cm³", "nominal_atomic_percent": {"B": 40.0, "C": 55.0, "H": 5.0}, "how_its_cells_were_made": "Learned potentials (NEPs) cooled 6 melts of about 103 atoms (starting temperature 3700 to 4000 K) at 33 to 130 K/ps, at the stated density. Of several coolings of each, the amorphous one of lowest energy was annealed by the learned potential PET-MAD. The amorphous ones were 5 from NEP89. VASP, in r²SCAN+rVV10 without spin, then relaxed each glass's atoms at 0 K. Springs hindered gas molecules from forming while it was hot. The density is an input. So fast a quench leaves far more dangling bonds than a real film has, and the composition may really crystallise or unmix.", "remarks": ["Some of these results are doubtful; see the notes after them."], "cell": "Number 2 of 5. One cell's values scatter about the glass's.", "atoms_in_the_cell": {"B": 41, "C": 57, "H": 5}, "structure": {"method": "A learned potential's quench, last relaxed in r²SCAN+rVV10 by our DFT code.", "cubic_cell_side_angstrom": 9.158, "positions_angstrom": {"B": [[4.81, 2.68, 8.69], [0.79, 4.05, 3.95], [6.6, 2.18, 2.58], [5.47, 1.9, 4.44], [3.1, 6.16, 7.54], [8.03, 0.95, 3.99], [0.11, 1.9, 2.02], [4.58, 8.9, 5.34], [5.61, 6.89, 8.16], [4.97, 4.39, 7.3], [4.32, 1.95, 1.08], [2.11, 7.47, 6.48], [7.02, 1.76, 0.7], [0.71, 6.75, 8.51], [8.92, 5.38, 1.32], [0.35, 2.35, 8.71], [5.31, 8.88, 0.88], [2.95, 1.26, 9.05], [5.98, 0.22, 2.96], [0.94, 8.84, 2.95], [2.88, 7.39, 1.03], [2.03, 7.4, 2.69], [4.84, 5.35, 0.15], [1.56, 3.25, 0.83], [5.11, 3.72, 0.85], [3.5, 0.11, 7.81], [3.0, 8.74, 2.22], [2.76, 1.27, 1.68], [0.27, 0.1, 1.27], [6.89, 7.38, 4.24], [1.16, 5.55, 6.35], [5.51, 5.27, 1.57], [4.41, 3.23, 2.42], [4.27, 6.51, 1.78], [1.89, 9.06, 0.78], [8.6, 7.44, 6.21], [8.02, 0.09, 0.08], [4.77, 2.01, 6.6], [3.48, 0.46, 3.54], [8.47, 8.27, 2.54], [2.79, 1.26, 5.92]], "C": [[5.39, 6.66, 4.52], [5.84, 8.33, 8.71], [8.5, 3.11, 7.84], [3.25, 3.79, 3.3], [7.28, 8.75, 3.52], [6.1, 4.37, 3.79], [0.89, 4.59, 0.65], [1.95, 2.48, 8.68], [5.04, 5.29, 4.28], [0.39, 2.12, 5.91], [3.67, 4.86, 4.21], [5.88, 1.06, 1.57], [2.67, 5.72, 4.72], [0.09, 1.15, 4.95], [7.35, 8.01, 6.9], [1.19, 5.4, 4.72], [6.53, 4.21, 7.01], [6.77, 6.66, 7.25], [6.36, 2.9, 9.12], [1.24, 5.26, 8.63], [7.06, 5.49, 6.59], [4.51, 5.78, 7.91], [3.07, 6.91, 5.37], [8.01, 4.79, 2.43], [4.29, 8.03, 1.59], [7.24, 3.78, 8.31], [4.12, 0.63, 6.51], [8.46, 2.85, 6.53], [6.17, 2.05, 5.81], [1.14, 0.5, 4.24], [7.38, 4.14, 4.7], [1.62, 2.35, 2.14], [1.98, 4.79, 7.48], [1.99, 7.71, 9.0], [0.28, 6.47, 4.17], [8.8, 6.78, 0.52], [8.36, 8.0, 1.02], [4.39, 7.4, 5.14], [2.81, 6.25, 2.18], [7.1, 3.24, 5.93], [7.03, 8.78, 8.16], [2.78, 7.89, 7.78], [8.42, 3.75, 3.59], [7.66, 5.41, 5.39], [5.6, 3.0, 3.41], [6.68, 5.01, 2.54], [0.54, 7.31, 3.12], [8.16, 6.63, 4.82], [8.1, 2.32, 2.99], [4.05, 3.18, 7.33], [2.44, 3.28, 7.45], [8.67, 1.44, 0.57], [4.93, 0.51, 4.01], [1.88, 2.45, 6.26], [2.43, 0.69, 4.59], [1.94, 3.34, 3.22], [0.67, 6.93, 6.88]], "H": [[6.67, 1.12, 6.1], [2.18, 3.0, 5.35], [2.31, 5.32, 2.01], [7.5, 4.68, 8.89], [6.66, 8.44, 6.14]]}}, "density": {"method": "It's an input.", "g_per_cm3": 2.45}, "pressure": {"method": "The static pressure at that density, in r²SCAN+rVV10 by our DFT code.", "known_error": "It was within 1.5 GPa of VASP's in 19 films. It depends on the quench, and isn't a prediction of a deposited film's stress.", "gpa": 6.3}, "thermal_conductivity": {"method": "Calculated by the harmonic theory of Allen and Feldman, in r²SCAN+rVV10 without spin, by our plane-wave PAW DFT code. That relaxed the cell's atoms again at its volume, to 0.003 eV/Å, and found its force constants by perturbation theory, at 500 eV and the k-point (¼, ¼, ¼). They were interpolated to 4×4×4 wavevectors. The long-ranged forces of the Born charges are left out in this cell, where the filled and empty levels at that k-point, which may be a defect's, lie within 0.5 eV, and the levels there are smeared by 0.05 eV. A mode's diffusivity sums its couplings to the others by the heat flux, and we gave that sum's delta function a Gaussian's standard deviation of 2.4 meV, which is four spacings of the lower half of the modes. The modes have Bose–Einstein statistics, and the structure is frozen at every temperature. Anharmonicity, the long free paths of sound waves, any electrons' heat and a film's interfaces are left out.", "known_error": "It failed its check, and can read far too low. For 17 films of silicon nitride, silicon and carbon at room temperature, it gave a median 0.7 of the measured value, and 0.4 to 1.0 for eight in ten. It told them apart no better than one constant does. Hydrogenated silicon came out at a third of the measured value, and a bulk diamond-like carbon at under a tenth. Three carbon films read 0.8 to 1.5 at room temperature, and 0.4 to 0.9 at 100 K.", "cautions": ["Some of these results are doubtful; see the notes after them."], "at_300_k_w_per_m_k": 1.74, "along_x_y_and_z_at_300_k_w_per_m_k": [1.94, 1.66, 1.63], "by_temperature_w_per_m_k": {"100 K": 0.439, "150 K": 0.814, "200 K": 1.17, "250 K": 1.49, "300 K": 1.74, "400 K": 2.11, "500 K": 2.34, "600 K": 2.5}, "notes_on_the_results": {"cautions": ["In this cell, halving or doubling the Gaussian changes the value at 100 K by 24%."]}}, "notes_on_the_results": {"remarks": ["1 of the 6 melts ended with crystallites or stacked layers, and is left out."]}, "run_times": ["r²SCAN+rVV10 relaxation, perturbation theory and Allen–Feldman sums in our DFT code (103 atoms): 277 s on 16 vCPUs (AMD EPYC)."]}